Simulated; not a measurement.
{"formula": "Zr2BiP", "space_group": "R3m", "property": "relaxed structure and formation energy", "method": {"name": "r²SCAN", "program": "our DFT code", "known_error": "On compounds other than oxides and halides in our tests, it missed measured formation enthalpies by 0.06 eV per atom and volumes by 1.6% on average. Its competing phases and elements may have used any of our builds. Put on one zero, their energies agreed within 0.13 meV per atom in nine of ten, but about one magnetic run in fifty ended in another state."}, "notes": ["A learned potential took the relaxation's first steps, and DFT finished it. No distortion of lower symmetry was looked for, except any that an order of spins or orbitals brings, so the crystal may be unstable against one.", "The hull is built from a list of measured and predicted phases of these elements, in the same method. Most of those were relaxed by a learned potential and then loosely by DFT, which in a few left the potential's cell as it was.", "In our tests the cohesive energies of 22 transition metals missed by 0.4 eV per atom on average, and a compound carries its elements' errors in proportion.", "Without spin–orbit coupling, which lowers free atoms of Tl, Pb, Bi and Po, the cohesive energy is too high.", "The states at the Fermi level are averaged over about 0.1 eV.", "A label such as Zr1 counts that element's sites, in the structure's order."], "caution": "Some of these results are doubtful; see the notes after them.", "values": {"formation_energy_eV_per_atom": -1.077, "energy_above_hull_meV_per_atom": 44, "cohesive_energy_eV_per_atom": 5.34, "band_gap_eV": 0.0, "states_at_fermi_level_per_eV_per_atom": 0.09, "unenhanced_sommerfeld_coefficient_mJ_per_K2_per_mol_of_atoms": 0.22, "density_g_per_cm3": 7.96, "volume_Å3_per_atom": 22.02, "magnetic_order": "none", "formation_energy_with_spin_orbit_eV_per_atom": -1.065, "band_gap_with_spin_orbit_eV": 0.0, "states_at_fermi_level_with_spin_orbit_per_eV_per_atom": 0.09, "dimensions_of_bonding": 3, "is_polar": true, "nearest_neighbours_Å": {"Zr–P": 2.59, "Zr–Bi": 3.03}, "neighbours": {"Zr1": "3 P at 2.59 Å, 3 Bi at 3.03 Å and 3 Zr at 3.52 Å", "Zr2": "3 P at 2.62 Å, 3 Bi at 3.05 Å and 3 Zr at 3.52 Å", "Bi": "6 Zr (3 at 3.03 and 3 at 3.05 Å)", "P": "6 Zr (3 at 2.59 and 3 at 2.62 Å) [PZr₆ octahedron, angles 85 to 96°]"}, "shortest_distances_of_other_pairs_Å": {"Bi–Bi": 3.84}, "lowest_mixture_of_other_formulas": [{"formula": "ZrBi", "space_group": "Cmcm", "share_of_atoms": 0.5, "formation_energy_eV_per_atom": -0.477, "structure_is_from": "the Materials Project"}, {"formula": "ZrP", "space_group": "P6_3/mmc", "share_of_atoms": 0.5, "formation_energy_eV_per_atom": -1.557, "structure_is_from": "the Materials Project"}], "energy_above_that_mixture_meV_per_atom": -60}, "structure": {"cell": {"a": 3.842, "c": 20.674}, "sites": [["Zr", "3a", 0, 0, 0], ["Zr", "3a", 0, 0, 0.2012], ["Bi", "3a", 0, 0, 0.4333], ["P", "3a", 0, 0, 0.6018]], "relaxed_in": "r²SCAN", "before_relaxation": {"source": "a calculated one from the Alexandria database", "space_group": "R3m", "cell": {"a": 3.846, "c": 20.824}, "sites": [["Zr", "3a", 0, 0, 0], ["Zr", "3a", 0, 0, 0.2023], ["Bi", "3a", 0, 0, 0.434], ["P", "3a", 0, 0, 0.6021]]}}, "notes_on_the_results": {"notes": ["The values with spin–orbit coupling rest on a further run, with no atom moved. All the others leave it out. In our tests on six compounds, our DFT code and VASP differed by 0.01 eV per atom on average in the coupling's effect on the formation energy. The states vary steeply with energy near the Fermi level, so their average can be far from the density at that level itself.", "Through its 3 P, each Zr shares edges with 3 Zr, and corners with 9 Zr (Zr–P–Zr 94 to 179°). That count leaves out Bi.", "The formation energy is relative to ω-Zr (lower in r²SCAN than its usual form), rhombohedral Bi and black P (measured enthalpies usually start from red P or else from white P, which lies higher).", "The crystal lies 44 meV per atom above another structure of this formula, one built by analogy with a form of Zr₂SbP, in space group P6_3/mmc. That structure has a formation energy of −1.121 eV per atom and 22.0 Å³ per atom, and is listed with 8 atoms in its primitive cell. On its own mesh of k-points, that structure's gap is zero in r²SCAN.", "No lower state came from starting with parallel spins.", "It has no gap, as the valence and conduction bands overlap, by at least 0.31 eV.", "With spin–orbit coupling it has no gap, as the valence and conduction bands overlap by at least 0.20 eV. Without it there is none, as they overlap by at least 0.31 eV. The two overlaps come from different k-points, so a change in them needn't all be the coupling's."]}, "run_times": {"relaxation_and_ground_state": ["The learned potential PET-MAD, first guess at the structure, which DFT may not use (4 atoms): 12 s on 4 vCPUs (AMD EPYC).", "Our DFT code, r²SCAN single point, 4 runs (4 atoms): from 5 s (400 k-points, light settings) to 9 s (400 k-points, spin-polarised, light settings) on 4 vCPUs (AMD EPYC), summing to 28 s.", "Our DFT code, r²SCAN relaxation (4 atoms, 500 k-points, 5 steps): 13 s on 4 vCPUs (AMD EPYC).", "Our DFT code, r²SCAN relaxation (4 atoms, 2,916 k-points, 4 steps): 13 s on 16 vCPUs (AMD EPYC).", "Our DFT code, r²SCAN single point with band energies, 3 runs (4 atoms, 500 k-points): from 6 s (bands at 6 k-points) to 16 s (bands at 300 k-points) on 4 vCPUs (AMD EPYC), summing to 32 s.", "Our DFT code, r²SCAN single point with band energies (4 atoms, 500 k-points, bands at 970 k-points): 10 s on 16 vCPUs (AMD EPYC).", "Our DFT code, r²SCAN single point with density of states (4 atoms, 1,728 k-points): 18 s on 4 vCPUs (AMD EPYC).", "Our DFT code, r²SCAN+SOC single point with density of states (4 atoms, 1,728 k-points): 19 s on 16 vCPUs (AMD EPYC).", "Our DFT code, r²SCAN+SOC single point with band energies (4 atoms, 1,728 k-points, bands at 10 k-points): 14 s on 16 vCPUs (AMD EPYC).", "Together these used 22 vCPU-minutes."]}}